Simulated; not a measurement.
{"formula": "Pr4Ni7In8", "space_group": "Cmmm", "property": "electric field gradients and quadrupole couplings", "method": {"name": "r²SCAN", "program": "our DFT code", "known_error": "In our tests on 74 crystals, 83 quadrupole couplings of various elements lay typically 10% from the measured ones, and within 25% four times in five, though small ones can be far off."}, "notes": ["The gradients are for atoms at rest. Vzz is the tensor's principal value of largest size. A coupling is the size of eQVzz/h, for the isotope's tabulated quadrupole moment Q (Stone, IAEA, INDC(NDS)-0833, 2021). A site's number counts its element's sites in the structure's order.", "Spin–orbit coupling is left out, which can move the gradients at and beside In. In our tests it moved some heavy elements' by next to nothing, and Bi's in Bi₂Se₃ by over half.", "The gradient at Ni1, Ni2, Ni3 and Ni4 is less sure than the known error says. In our repeats of gradients over 0.3 × 10²¹ V/m² that passed our other checks, our DFT code's and VASP's sizes differed by over a quarter at 17 of 48 sites of Ni and 12 of 44 of Ir, against 4% of all others.", "In our tests on five metals of lanthanides with 4f in the core, each relaxed in both codes, our DFT code's and VASP's gradients at atoms other than the lanthanide and Pt differed by up to a quarter, and small ones and their asymmetries by more.", "Any hyperfine field from the 4f moments of Pr is left out.", "The remaining notes are on the crystal's structure and ground state.", "Pr is calculated as trivalent, with its 4f electrons held in the core, so their moment and levels are left out. Its PAW file is pslibrary's, regenerated with an added f projector that was set by agreement with VASP."], "caution": "Some of these results are doubtful; see the notes after them.", "structure": {"cell": {"a": 14.662, "b": 24.032, "c": 4.353}, "sites": [["Pr", "4g", 0.3168, 0, 0], ["Pr", "4j", 0, 0.105, 0.5], ["Pr", "8p", 0.1714, 0.3235, 0], ["Ni", "4h", 0.1235, 0, 0.5], ["Ni", "8p", 0.1387, 0.153, 0], ["Ni", "8p", 0.1445, 0.0538, 0], ["Ni", "8q", 0.095, 0.4051, 0.5], ["In", "2a", 0, 0, 0], ["In", "2c", 0.5, 0, 0.5], ["In", "4i", 0, 0.2211, 0], ["In", "4i", 0, 0.4133, 0], ["In", "4j", 0, 0.3104, 0.5], ["In", "8q", 0.1582, 0.2155, 0.5], ["In", "8q", 0.2251, 0.0936, 0.5]], "relaxed_in": "r²SCAN", "starting_structure": "a calculated one from the Materials Project"}, "values": {"sites": {"Pr1": {"Vzz_1e21_V_per_m2": null}, "Pr2": {"Vzz_1e21_V_per_m2": null}, "Pr3": {"Vzz_1e21_V_per_m2": null}, "Ni1": {"Vzz_1e21_V_per_m2": 1.78, "asymmetry": 0.43, "isotope": "61Ni", "quadrupole_coupling_size_MHz": 6.96, "highest_NQR_line_MHz": 3.59}, "Ni2": {"Vzz_1e21_V_per_m2": 3.22, "asymmetry": 0.58, "isotope": "61Ni", "quadrupole_coupling_size_MHz": 12.6, "highest_NQR_line_MHz": 6.65}, "Ni3": {"Vzz_1e21_V_per_m2": 4.0, "asymmetry": 0.14, "isotope": "61Ni", "quadrupole_coupling_size_MHz": 15.7, "highest_NQR_line_MHz": 7.85}, "Ni4": {"Vzz_1e21_V_per_m2": -1.59, "asymmetry": 0.55, "isotope": "61Ni", "quadrupole_coupling_size_MHz": 6.25, "highest_NQR_line_MHz": 3.28}, "In1": {"Vzz_1e21_V_per_m2": -14.7, "asymmetry": 0.43, "Vzz_axis": "along a", "isotope": "115In", "quadrupole_coupling_size_MHz": 275, "highest_NQR_line_MHz": 45.1}, "In2": {"Vzz_1e21_V_per_m2": -9.78, "asymmetry": 0.87, "Vzz_axis": "along b", "isotope": "115In", "quadrupole_coupling_size_MHz": 183, "highest_NQR_line_MHz": 28.5}, "In3": {"Vzz_1e21_V_per_m2": 11.0, "asymmetry": 0.99, "isotope": "115In", "quadrupole_coupling_size_MHz": 206, "highest_NQR_line_MHz": 31.4}, "In4": {"Vzz_1e21_V_per_m2": 18.0, "asymmetry": 0.29, "Vzz_axis": "along b", "isotope": "115In", "quadrupole_coupling_size_MHz": 337, "highest_NQR_line_MHz": 55.7}, "In5": {"Vzz_1e21_V_per_m2": -6.22, "asymmetry": 0.61, "Vzz_axis": "along a", "isotope": "115In", "quadrupole_coupling_size_MHz": 116, "highest_NQR_line_MHz": 18.8}, "In6": {"Vzz_1e21_V_per_m2": 10.4, "asymmetry": 0.75, "Vzz_axis": "at 88° to its shortest bond (to Ni)", "isotope": "115In", "quadrupole_coupling_size_MHz": 193, "highest_NQR_line_MHz": 30.7}, "In7": {"Vzz_1e21_V_per_m2": 11.0, "asymmetry": 0.69, "Vzz_axis": "at 74° to its shortest bond (to Ni)", "isotope": "115In", "quadrupole_coupling_size_MHz": 206, "highest_NQR_line_MHz": 33.0}}}, "ground_state": {"method": "r²SCAN", "program": "our DFT code", "energy_above_hull_meV_per_atom": 2, "magnetic_order_without_4f_moments": "none"}, "notes_on_the_results": {"notes": ["In 10²¹ V/m², Vzz comes out as −1.31 (asymmetry 0.89) at Pr1, +6.77 (asymmetry 0.31) at Pr2 and +4.15 (asymmetry 0.79) at Pr3. That isn't given as a value, since the 4f electrons are frozen as a round shell, which leaves out their own gradient.", "By Löwdin's projections, In1's p orbital along the axis of Vzz holds 0.94 electrons, and the two across it 0.83 each on average; In4's p orbital along the axis of Vzz holds 0.65 electrons, and the two across it 0.87 each on average; In7's p orbital along the axis of Vzz holds 0.75 electrons, and the two across it 0.89 each on average. These counts move charge from anions to cations, so they compare only between sites with like neighbours, and to about 0.03 electron. In our tests such counts followed large changes of a gradient, but not always those of about 10%.", "At Ni1, Ni2, Ni3 and Ni4, a coarser mesh of k-points may change the gradient by up to a quarter, or by 0.04 × 10²¹ V/m² where it is small.", "Where the asymmetry is near 1, Vzz's sign and axis say little."]}, "run_times": {"this_property": ["Our DFT code, r²SCAN single point with electric field gradients, 2 runs (38 atoms): 2.4 min (90 k-points) and 2.6 min (144 k-points) on 16 vCPUs (Intel Xeon).", "Our DFT code, r²SCAN single point (38 atoms, 112 k-points): 3.0 min on 16 vCPUs (Intel Xeon).", "Together these used 2.1 vCPU-hours."]}}